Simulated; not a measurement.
{"formula": "PdPBr3", "space_group": "C2/m", "property": "relaxed structure and formation energy", "method": {"name": "r²SCAN+rVV10", "program": "dft", "known_error": "On crystals of molecules or chains in our tests, it missed measured formation enthalpies by 0.07 eV per atom and volumes by 3% on average. Its competing phases and elements may have used any of our builds. Put on one zero, their energies agreed within 0.13 meV per atom in nine of ten, but about one magnetic run in fifty ended in another state."}, "notes": ["The hull is built from a list of measured and predicted phases of these elements, in the same method. Most of those were relaxed by a learned potential and then loosely by DFT, which in a few left the potential's cell as it was.", "In our tests the cohesive energies of 22 transition metals missed by 0.4 eV per atom on average, and a compound carries its elements' errors in proportion.", "A label such as Br1 counts that element's sites, in the structure's order.", "Our list of phases has no other structure of this formula, so none was compared.", "In our tests on compounds of Rh, Ir, Pd, Pt or Au with oxygen or a halogen, the gap in r²SCAN+rVV10 was typically 30 to 50% narrower than HSE06's, which may itself be too wide."], "values": {"formation_energy_eV_per_atom": -0.435, "energy_above_hull_meV_per_atom": 0, "cohesive_energy_eV_per_atom": 2.92, "band_gap_eV": 1.38, "gap_is_direct": false, "least_direct_gap_eV": 1.57, "density_g_per_cm3": 4.21, "volume_Å3_per_atom": 29.77, "magnetic_order": "none", "dimensions_of_bonding": 1, "is_polar": false, "nearest_neighbours_Å": {"P–Br": 2.2, "Pd–P": 2.23, "Pd–Br": 2.55}, "neighbours": {"Pd": "2 P at 2.23 Å (74° apart) and 2 Br at 2.55 Å [PdP₂Br₂ square, angles 74 to 98°]", "P": "2 Br at 2.20 and 2.21 Å and 2 Pd at 2.23 Å", "Br1": "1 P at 2.20 Å", "Br2": "1 P at 2.21 Å", "Br3": "2 Pd at 2.55 Å (90° apart)"}, "shortest_distances_of_other_pairs_Å": {"Pd–Pd": 3.57}, "lowest_mixture_of_other_formulas": [{"formula": "PdP2Br8", "space_group": "C2/m", "share_of_atoms": 0.825, "formation_energy_eV_per_atom": -0.404, "structure_is_by_analogy": true}, {"formula": "Pd3P", "space_group": "Pnma", "share_of_atoms": 0.16, "formation_energy_eV_per_atom": -0.513, "structure_is_from": "the Materials Project"}, {"formula": "PdP2", "space_group": "C2/c", "share_of_atoms": 0.015, "formation_energy_eV_per_atom": -0.493, "structure_is_from": "the Materials Project"}], "energy_above_that_mixture_meV_per_atom": -12}, "structure": {"cell": {"a": 10.491, "b": 7.16, "c": 9.003, "beta": 118.3}, "sites": [["Pd", "4g", 0, 0.2491, 0], ["P", "4i", 0.0146, 0, 0.1558], ["Br", "4i", 0.146, 0, 0.7522], ["Br", "4i", 0.2249, 0, 0.3881], ["Br", "4i", 0.4928, 0, 0.1961]], "relaxed_in": "r²SCAN+rVV10", "before_relaxation": {"source": "a calculated one from the Alexandria database", "space_group": "P-1", "cell": {"a": 5.938, "b": 8.006, "c": 8.786, "alpha": 108.55, "beta": 99.67, "gamma": 108.29}, "sites": [["Pd", "2i", 0.1292, 0.3412, 0.0546], ["P", "2i", 0.154, 0.5284, 0.9052], ["Br", "2i", 0.0662, 0.1596, 0.24], ["Br", "2i", 0.1336, 0.3897, 0.6388], ["Br", "2i", 0.4688, 0.2131, 0.9736]]}}, "notes_on_the_results": {"notes": ["DFT reaches this structure both by itself and after a learned potential has taken the relaxation's first steps. No distortion of lower symmetry was looked for, except any that an order of spins or orbitals brings, so the crystal may be unstable against one.", "The crystal's relaxation began in space group P-1 with 10 atoms in the primitive cell, and ended within 0.03 Å of the higher symmetry of space group C2/m.", "The strongest bonds, judged by their lengths, form chains, and the shortest contact between those is Br–Br at 3.50 Å.", "The formation energy is relative to fcc Pd (ferromagnetic in r²SCAN+rVV10, unlike the real metal; the moments lower that metal by about 10 meV per Pd atom), black P (measured enthalpies usually start from red P or else from white P, which lies higher) and solid Br₂.", "No moments survive from a start with parallel spins.", "The band gap is indirect, from the zone-boundary point k = (1, 0, −0.5) to a point near k = (0.05, 0.44, 0.45). The least direct gap lies at a point near k = (0, 0.56, 0.5). Here k is in the reciprocal axes of the conventional cell."]}, "run_times": {"relaxation_and_ground_state": ["The learned potential PET-MAD, first guess at the structure, which DFT may not use (10 atoms): 22 s on 4 vCPUs (AMD EPYC).", "r²SCAN+rVV10 single point, 2 runs (10 atoms, 36 k-points, spin-polarised): 8 to 11 s each on 16 vCPUs (Intel Xeon).", "r²SCAN+rVV10 relaxation, 5 runs (10 atoms): from 7 s (24 k-points, 2 steps) to 83 s (60 k-points, 28 steps) on 16 vCPUs, summing to 2.4 min.", "r²SCAN+rVV10 single point with band energies, 3 runs (10 atoms, 48 k-points): from 6 s (bands at 60 k-points) to 7 s (bands at 30 k-points) on 16 vCPUs, summing to 20 s.", "Together these used 51 vCPU-minutes."]}}